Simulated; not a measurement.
{"formula": "H10B2N2", "space_group": "Pc", "property": "effective masses", "method": {"name": "r²SCAN+rVV10 without spin–orbit coupling or phonons, as the bare bands' conductivity masses, averaged over each edge's carriers at 300 K", "program": "The DFT code and BoltzTraP2 26.3.1", "known_error": "We have no test on crystals of molecules, whose masses depend strongly on the functional, and whose real carriers often hop as small polarons."}, "notes": ["A carrier's mass is the harmonic mean over directions.", "The distance to the next band is the least at one k-point, among the states within 0.1 eV of the edge.", "Coordinates of k are in the reciprocal axes of the conventional cell.", "The remaining notes are on the crystal's structure and ground state.", "In a crystal of molecules, the gap in r²SCAN+rVV10 was typically 35 to 45% narrower than by G₀W₀ in our tests."], "values": {"electron_mass_mₑ": 1.4, "electron_masses_by_direction_mₑ": {"at 4° from a": 0.95, "along b": 1.1, "at 4° from the normal to the ab plane": 4.2}, "electron_density_of_states_mass_mₑ": 2.3, "effective_density_of_conduction_states_at_300_K_per_cm3": 8.8e+19, "conduction_bottom_at": "near k = (0.53, 0, −0.2)", "distance_to_the_next_conduction_band_eV": 0.14, "hole_mass_mₑ": 2.5, "hole_masses_by_direction_mₑ": {"along b": 1.3, "at 3° from c": 2.6, "at 3° from the normal to the bc plane": 24}, "hole_density_of_states_mass_mₑ": 3.7, "effective_density_of_valence_states_at_300_K_per_cm3": 1.8e+20, "valence_top_at": "zone-boundary point k = (0.5, 0, 0)", "distance_to_the_next_valence_band_eV": 0.08}, "structure": {"cell": {"a": 7.271, "b": 4.363, "c": 7.452, "beta": 121.55}, "sites": [["N", "2a", 0, 0.2549, 0], ["N", "2a", 0.4086, 0.2564, 0.2734], ["H", "2a", 0.023, 0.1847, 0.8824], ["H", "2a", 0.1471, 0.2499, 0.3541], ["H", "2a", 0.1825, 0.1351, 0.7266], ["H", "2a", 0.4128, 0.4896, 0.2652], ["H", "2a", 0.4414, 0.1767, 0.164], ["H", "2a", 0.5704, 0.2559, 0.6325], ["H", "2a", 0.6054, 0.128, 1.0057], ["H", "2a", 0.7711, 0.2508, 0.5256], ["H", "2a", 0.8546, 0.1674, 0.967], ["H", "2a", 0.9817, 0.4871, 0.9885], ["B", "2a", 0.1851, 0.144, 0.2262], ["B", "2a", 0.6008, 0.1526, 0.4984]], "relaxed_in": "r²SCAN+rVV10", "starting_structure": "a calculated one from the Materials Cloud three-dimensional crystals database, as copied in the data set Massive Atomic Diversity"}, "ground_state": {"method": "r²SCAN+rVV10", "program": "dft", "energy_above_hull_meV_per_atom": 50, "magnetic_order": "none"}, "run_times": {"this_property": ["r²SCAN+rVV10 single point with band energies, 5 runs (28 atoms, 48 k-points): from 6 s (bands at 88 k-points) to 16 s (bands at 320 k-points) on 16 vCPUs (AMD EPYC), summing to 58 s.", "r²SCAN+rVV10 single point with band energies (28 atoms, 48 k-points, bands at 1 k-point): 9 s on 4 vCPUs (AMD EPYC).", "BoltzTraP2, band interpolation and Boltzmann transport (28 atoms, 6 bands, 583 irreducible k-points): 8 s on 4 vCPUs (AMD EPYC).", "Together these used 17 vCPU-minutes."]}}